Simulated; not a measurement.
{"formula": "RhSnS", "space_group": "P2_1/c", "property": "point defect", "of": {"defect": "S vacancy"}, "method": {"name": "r²SCAN supercell at one k-point, searched from several starting structures in PBEsol, corrected for its size, and set against HSE06's band edges", "program": "VASP 6.6.1, with our DFT code for the band edges and the permittivity, and pydefect 0.10.1 for the correction", "known_error": "Seven anion vacancies' levels were 0.6 eV from measured ones on average; formation energies were 0.5 eV off for Schottky and Frenkel pairs, nearly all in halides, and a like calculation of neutral oxygen vacancies was 0.8 eV off."}, "notes": ["Charges from +2 to −2 were calculated, in a supercell of 72 atoms whose images lie 11.7 Å apart. There, at one mean-value k-point, away from Γ, VASP relaxed eleven defect structures with PBEsol, and then, with r²SCAN, the best at each charge that the defect held. A relaxation stops, often at its first step in the second functional, once it is predicted to gain under 4 meV more in the first or 8 meV in the second, and that gain is counted. One that runs out of steps may have up to 50 meV left. The size correction (after Kumagai and Oba) uses a static permittivity of 30 to 41 by axis."], "caution": "Some of these results are doubtful; see the notes after them.", "structure": {"cell": {"a": 6.234, "b": 6.208, "c": 6.264, "beta": 111.93}, "sites": [["Rh", "4e", 0.2024, 0.0128, 0.1945], ["Sn", "4e", 0.3516, 0.6319, 0.1272], ["S", "4e", 0.1499, 0.1313, 0.8186]], "relaxed_in": "r²SCAN", "starting_structure": "a calculated one from the Alexandria database"}, "values": {"host_band_gap_eV": 0.55, "stable_charges": [0, -2], "further_charges_may_be_stable": true, "transition_levels": [{"charges": "0/-2", "above_valence_band_eV": 0.42, "below_conduction_band_eV": 0.13}], "formation_energy_with_fermi_level_at_valence_band_top_eV": {"+2": 2.57, "+1": 2.25, "0": 2.06, "-2": 2.9}, "formation_energy_with_fermi_level_in_mid_gap_eV": 2.06, "growth_for_these_energies": {"favours_the_defect": "most", "chemical_potentials_from_elements_at_0_K_eV": {"S": -0.85}, "in_equilibrium_with": ["solid RhSn (structure by analogy)"]}, "opposite_growth": {"chemical_potentials_from_elements_at_0_K_eV": {"S": -0.8}, "in_equilibrium_with": ["solid Rh₃S₄ from the Materials Project", "solid Rh₂Sn₃S₃ from Alexandria"], "adds_to_formation_energy_eV": 0.05}}, "ground_state": {"method": "r²SCAN", "program": "our DFT code", "energy_above_hull_meV_per_atom": 0, "magnetic_order": "none"}, "notes_on_the_results": {"notes": ["Aligned by the mean electrostatic potential, HSE06's valence-band top lies 0.22 eV below r²SCAN's, and its conduction-band bottom 0.07 eV above r²SCAN's, whose gap is 0.26 eV with the supercell's settings. These values leave out spin–orbit coupling, which hardly changes the ground state's gap. Unless it is said below, a deep level stays put while those edges move, so its depth changes by that edge's shift.", "The level (0/−2) takes more than one electron at once, and there the charge −1 lies at most 0.13 eV higher (which is what a free electron adds to the charge of 0), so the size of any negative U isn't known. No positive state was found to be stable in the gap (though the crossing (+1/0) lies only 0.19 eV inside the valence band).", "At a charge of 0, its 3 nearest Rh (at first 2.34 to 2.41 Å away) move about 0.15 Å outwards, and its nearest Sn (at first 2.61 Å away) moves about 0.15 Å outwards. At a charge of −2, its 3 nearest Rh (at first 2.34 to 2.41 Å away) move about 0.15 Å outwards, and its nearest Sn (at first 2.61 Å away) moves about 0.5 Å inwards.", "That near the conduction-band bottom, and at so high a charge, (0/−2) may not lie in the gap at all, given the error of the correction for the cell's size.", "At a charge of +2 and +1, where it isn't stable, the last carriers may be the band's own, which only so small a cell holds near the defect.", "The remaining notes are on the crystal's structure and ground state.", "In r²SCAN, a gap as narrow as this crystal's is often half the real one, or less."]}, "run_times": {"this_property": ["Our DFT code, r²SCAN single point (12 atoms, 40 k-points): 14 s on 4 vCPUs (Intel Xeon Platinum 8175M).", "Our DFT code, HSE06 single point with band energies, 2 runs (12 atoms, 72 k-points): 3.5 min (bands at 5 k-points) and 3.7 min (bands at 7 k-points) on 16 vCPUs.", "Our DFT code, HSE06 single point (12 atoms, 72 k-points): 1.9 min on 16 vCPUs (AMD EPYC).", "Our DFT code, r²SCAN single point with band energies (12 atoms, 90 k-points, bands at 4 k-points): 6 s on 16 vCPUs (AMD EPYC).", "Our DFT code, r²SCAN DFPT Γ-point phonons, permittivity and Born charges with their ground state (12 atoms, 180 k-points, 8×8×8 k-mesh for the density and further k-points of its own for the field's response): 4.0 min on 16 vCPUs (AMD EPYC).", "pydefect, finite-size charge corrections, 12 runs: 2 to 3 s each on 4 vCPUs (AMD EPYC), summing to 25 s.", "Its runs, timed or not, include those on the perfect crystal, and any on an element, but not those behind its hull of competing phases."]}}